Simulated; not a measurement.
{"formula": "TiV5Ru6", "space_group": "Immm", "property": "magnetocrystalline anisotropy and orbital moments", "method": {"name": "r²SCAN with spin–orbit coupling, in the projected form, by second variation, summed by tetrahedra", "program": "dft", "known_error": "On 20 ferromagnetic metals in our tests, given their measured structures and orders, it had the measured easy direction for 16 and the anisotropy constant within a factor of two for 10, but another order can reverse its sign. r²SCAN has no unique form for spins that can tilt. On 60 random magnets with small cells, in the DFT code but with smearing, older PAW data and coarser k-meshes, the spin–orbit part in its multicollinear form, which we trust less, differed from the projected form's by a median of 21%, and had the other sign for 6. In the projected form, second variation came within 10% of self-consistent runs for 56 of the 58 of those that had both."}, "notes": ["The anisotropy is for 0 K, and includes the dipolar energy. We haven't tested the orbital moments against measurements.", "An element's sites are numbered as they come in the structure.", "The remaining notes are on the crystal's structure and ground state.", "r²SCAN can give a metal moments that are too large, or that the real one lacks, and can choose the wrong order."], "caution": "Some of these results are doubtful; see the notes after them.", "values": {"anisotropy_constant_MJ_per_m3": 0.032, "anisotropy_energy_meV_per_magnetic_atom": 0.0065, "easy_axis": "c", "hard_axis": "b", "direction_is_clear_of_the_k_point_error": false, "spin_magnetisation_T": 0.27, "orbital_moments_μB": {"spins along c": {"Ti": -0.002, "V1": -0.003, "V2": -0.006, "V3": -0.007, "Ru1": 0.01, "Ru2": 0.014}, "spins along a": {"Ti": -0.004, "V1": -0.008, "V2": -0.004, "V3": -0.006, "Ru1": 0.01, "Ru2": 0.013}}}, "structure": {"cell": {"a": 4.242, "b": 6.013, "c": 12.783}, "sites": [["Ti", "2a", 0, 0, 0], ["V", "2d", 0.5, 0, 0.5], ["V", "4i", 0, 0, 0.332], ["V", "4j", 0.5, 0, 0.1711], ["Ru", "4h", 0, 0.2497, 0.5], ["Ru", "8l", 0, 0.2499, 0.1645]], "relaxed_in": "r²SCAN", "starting_structure": "a calculated one from the Alexandria database"}, "ground_state": {"method": "r²SCAN", "program": "dft", "energy_above_hull_meV_per_atom": 25, "magnetic_order": "ferromagnetic", "kind_of_order_is_decided_in_this_method": false}, "notes_on_the_results": {"notes": ["Spin–orbit coupling is added to the collinear state by second variation. In r²SCAN the spin moments within atomic spheres are Ti 0.04, V1 0.53, V2 1.02, V3 0.86, Ru1 −0.13, Ru2 −0.17 μB.", "The easiest direction comes out as c. Spins along a cost 0.0065 meV per magnetic atom more, and along b, the hardest, 0.0221. The barrier between the first two is K = 0.0318 MJ/m³, to within about 0.0239 from the k-points and how they are summed. K is too near its error, so which direction is easier isn't settled.", "In meV per magnetic atom, the energy along a less that along c is made of +0.0077 from spin–orbit coupling in second variation with smearing, −0.0007 from removing the smearing and −0.0005 from the dipolar fields between the atoms (without a sample's shape). Half the change in each element's spin–orbit energy is Ti +0.0002, V −0.0041, Ru +0.0111. That splits what two elements cause together equally between them, and would add up to the first part if second order were exact.", "Orbital moments are means over a site's atoms, projected on orthogonalised (Löwdin) atomic orbitals, in second variation, and positive where parallel to the atom's spin.", "The anisotropy field 2|K|/M would be 0.296 T and the hardness 0.74, but no field, magnetic hardness or energy product is given as a value, since K's sign isn't settled.", "The dipolar part is summed over the spin density of the run without spin–orbit coupling. It leaves out each atom's field on itself, taking an atom to be all the points that lie nearest to it.", "In its projected form, r²SCAN sees the spin density only along the direction that is being tested, so a tilt of the spins away from that direction has no exchange field.", "The finest k-mesh has 1,944 points. The directions' energies are summed on it by tetrahedra, which have no smearing but converge more slowly with the k-mesh. The density, the spin and orbital moments and the elements' shares have a Gaussian smearing of 0.1 eV. The PAW data and the cutoff, of 495 eV, are the defaults of the DFT code.", "The remaining notes are on the crystal's structure and ground state.", "The magnetic order is undecided, since the lowest states are too close to rank with confidence."]}, "run_times": {"this_property": ["r²SCAN single point (12 atoms, 243 k-points, spin-polarised): 63 s on 4 vCPUs (Intel Xeon).", "NumPy and SciPy, dipolar sum over the spin density: 7 s on 4 vCPUs (Intel Xeon).", "r²SCAN single point with force-theorem magnetic anisotropy, continued from the converged state (12 atoms, 243 k-points, 1,944-point k-mesh for the non-self-consistent bands, spin-polarised): 9.9 min on 4 vCPUs (Intel Xeon).", "Together these used 44 vCPU-minutes."]}}